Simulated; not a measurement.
{"formula": "CrUSe4", "space_group": "P2/m", "property": "magnetic ground state among collinear orders", "method": {"name": "r²SCAN+rVV10", "program": "dft", "known_error": "On compounds of Ce, Yb and the actinides in our tests, it told rightly whether a magnet has a net moment or is an antiferromagnet in 29 of 41, and gave moments to 30 of 43 that have no magnetic order. Its competing phases and elements may have used any of our builds. Put on one zero, their energies agreed within 0.13 meV per atom in nine of ten, but about one magnetic run in fifty ended in another state."}, "notes": ["The moments are spins alone, and a site's is that within a sphere whose radius is about 0.4 of its atom's shortest bond.", "A label such as Se1 counts that element's sites, in the structure's order.", "The values with spin–orbit coupling rest on a further run, with no atom moved and the spins started along c. All the others leave it out. A small change in an actinide's spin doesn't show that the coupling matters little.", "A partly filled 5f shell has several states in r²SCAN, and a calculation can end in one that is up to 0.1 eV per atom above the lowest, with another gap and another ranking of the magnetic orders.", "The moments on uranium are the spins alone, without the orbital moment, which opposes the spin and is usually as large or larger. The real moments on uranium, and their order, may be quite different, or they may vanish.", "r²SCAN puts the filled 5f levels of uranium too high and the empty ones too low, so the real gap may be much wider than r²SCAN's.", "With spin–orbit coupling a gap in r²SCAN+rVV10 is usually too narrow, so it needn't be nearer the real one than the gap without."], "caution": "Some of these results are doubtful; see the notes after them.", "values": {"magnetic_order": "antiferromagnetic", "kind_of_order_is_decided_in_this_method": true, "net_moment_μB_per_formula_unit": 0.0, "site_moments_μB": {"Cr": [2.89, -2.89], "U": [1.45, -1.45], "Se1": [0.11, -0.11], "Se2": [0.16, -0.16]}, "with_spin_orbit": {"sizes_of_spin_moments_μB": {"Cr": 2.89, "U": 1.32, "Se": 0.12}}, "without_it_on_the_same_k_points": {"sizes_of_spin_moments_μB": {"Cr": 2.89, "U": 1.45, "Se": 0.14}}, "list_of_orders": [{"order": "the ground state's order (spins opposed in none of the Cr–U pairs at 3.75 Å, none of the Cr–Cr pairs at 3.91 Å and all at 6.53 Å)", "energy_meV_per_magnetic_atom": -1.5}, {"order": "parallel spins", "energy_meV_per_magnetic_atom": 0}, {"order": "spins opposed in 1/4 of the Cr–U pairs at 3.75 Å, half of the Cr–Cr pairs at 3.91 Å and all at 6.53 Å", "energy_meV_per_magnetic_atom": 22}, {"order": "spins opposed in all of the Cr–U pairs at 3.75 Å, none of the Cr–Cr pairs at 3.91 Å and all at 6.53 Å (1.1 μB on U)", "energy_meV_per_magnetic_atom": 65}, {"order": "Cr opposed to U (spins opposed in all of the Cr–U pairs at 3.75 Å, none of the Cr–Cr pairs at 3.91 Å and none at 6.53 Å) (1.1 μB on U)", "energy_meV_per_magnetic_atom": 68}]}, "structure": {"cell": {"a": 6.404, "b": 3.907, "c": 6.531, "beta": 107.46}, "sites": [["Cr", "1a", 0, 0, 0], ["U", "1e", 0.5, 0.5, 0], ["Se", "2m", 0.2379, 0, 0.7494], ["Se", "2n", 0.2138, 0.5, 0.2328]], "relaxed_in": "r²SCAN+rVV10", "starting_structure": "a calculated one from the Alexandria database"}, "ground_state": {"method": "r²SCAN+rVV10", "program": "dft", "energy_above_hull_meV_per_atom": 56}, "notes_on_the_results": {"notes": ["By their coarse meshes of k-points, the list's energies can be several meV off.", "Another structure of this formula, one from Alexandria in space group P2/m too but with its atoms arranged differently, lies 5 meV per atom below the crystal.", "Spins are parallel out to 6.40 Å, and opposed in all of the Cr–Cr pairs at 6.53 Å and in all of the U–U pairs at 6.53 Å. The spins form alternating (001) layers, 6.2 Å apart.", "This is the lowest state found from 17 collinear starts. The list's distances and energies, per Cr or U atom, are from rougher runs with fewer k-points, on the structure relaxed from parallel spins. With the full k-points, and relaxed only where that promised a gain, this state lies 1.5 meV per Cr or U atom below parallel spins. Relaxing this order promised next to no gain, so its structure is the one to which the parallel start relaxed. The list leaves out further states, from +31 up."]}}